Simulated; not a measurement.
{"formula": "CoFe3(PO4)4", "space_group": "Pm", "property": "band gap", "method": {"name": "HSE06, without phonons or spin–orbit coupling", "program": "dft", "known_error": "In our tests on 44 magnetic insulators of 3d metals, HSE06 missed the measured gap, mostly an edge of absorption, by 0.7 eV on average, and was usually too wide."}, "notes": ["The least direct gap is taken within one spin.", "Excitations within a partly filled d shell can absorb light far below this gap.", "Coordinates of k are in the reciprocal axes of the conventional cell.", "The remaining notes are on the crystal's structure and ground state.", "r²SCAN+U can choose the wrong magnetic order, or give one to a crystal that really has none."], "structure": {"cell": {"a": 4.805, "b": 5.815, "c": 9.789, "beta": 90.51}, "sites": [["Co", "1a", -0.0262, 0, 0.0121], ["Fe", "1a", 0.3828, 0, 0.5113], ["Fe", "1b", 0.4803, 0.5, 0.0563], ["Fe", "1b", 0.8857, 0.5, 0.5593], ["P", "1a", 0.53, 0, 0.1884], ["P", "1a", 0.8349, 0, 0.6925], ["P", "1b", 0.0385, 0.5, 0.8785], ["P", "1b", 0.3293, 0.5, 0.3778], ["O", "1a", 0.1445, 0, 0.6678], ["O", "1a", 0.2159, 0, 0.1616], ["O", "1a", 0.5839, 0, 0.341], ["O", "1a", 0.7779, 0, 0.8458], ["O", "1b", 0.0958, 0.5, 0.7261], ["O", "1b", 0.268, 0.5, 0.2261], ["O", "1b", 0.64, 0.5, 0.4043], ["O", "1b", 0.7282, 0.5, 0.903], ["O", "2c", 0.1888, 0.2945, 0.9508], ["O", "2c", 0.1829, 0.2948, 0.4528], ["O", "2c", 0.6767, 0.2059, 0.1165], ["O", "2c", 0.6849, 0.2047, 0.6188]], "relaxed_in": "r²SCAN+U (U = 2.3 eV on Co and 2.5 eV on Fe)", "starting_structure": "a calculated one from the Materials Project"}, "values": {"band_gap_eV": 2.78, "gap_type": "indirect", "valence_top_at": "zone-boundary point k = (0, 0.5, 0)", "conduction_bottom_at": "zone-boundary point k = (0.5, 0.5, −0.5)", "least_direct_gap_eV": 2.81, "least_direct_gap_at": "zone-boundary point k = (0.5, 0.5, 0)", "sizes_of_the_largest_moments_within_atomic_spheres_μB": {"Fe": 4.02, "Co": 3.06, "O": 0.15}}, "ground_state": {"method": "r²SCAN+U", "program": "dft", "energy_above_hull_meV_per_atom": 20, "band_gap_eV": 1.49, "magnetic_order": "ferrimagnetic", "kind_of_order_is_decided_in_this_method": false}, "notes_on_the_results": {"notes": ["Both edges belong to the majority spin."]}, "run_times": {"this_property": ["HSE06 single point with band energies (24 atoms, 30 k-points, bands at 6 k-points, spin-polarised): 88 s on 16 vCPUs (AMD EPYC)."]}}